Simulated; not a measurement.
{"material": "amorphous SiO₂/largely crystalline HfO₂ with an oxide layer of Sn", "family": "dipole layers between amorphous silica and largely crystalline hafnia", "design": {"dopant": "Sn", "codopant": null, "share": 50}, "added_cations_1e14_per_cm2": {"Sn": 7.26}, "method": "Learned potentials made this structure. NEP89 quenched the two films, and PET-MAD relaxed them, and then, with every mass set to 25 u, melted the middle of the stack at 5000 K, held it at 3200 K for 4.5 ps, cooled it to 1400 K in 9 ps and then to 100 K, and relaxed it. r²SCAN at 500 eV (PAW, Γ point, dipole correction) then relaxed it for up to 12 steps, towards 0.12 eV/Å. Atoms tagged 0 stayed where the potentials put them, and those tagged 2 moved as one body. The undoped stacks' and crystalline oxides' values were calculated beforehand in the DFT code, with the same PAW files. A threshold shift is the vacuum step of a blank, which is the same stack with a layer of HfO₂, less this stack's.", "check_against_measurements": "This method missed its check: for six elements, differences between mean shifts were 0.32 V off, where 0.25 was allowed and predicting no change gives 0.44. That supports a large change's direction, and not its size. The other quantities are unchecked. No measured shift was compared for Sn.", "limits": "There is no silicon channel, gate metal or fixed charge, and the layer was put at the interface by hand. The potentials have no explicit long-range electrostatics. PET-MAD's energies favour large dipoles more than r²SCAN's do, so it probably exaggerates differences between layers. The slab's free faces can set its gap. The melt's height is fixed by an assumed volume for each oxide, which the added thickness mostly repeats.", "note": "This is one small glass. Its step scatters from glass to glass by 0.6 to 1.2 V, depending on the layer, so only the mean of many is a prediction. A state's shares are as the DFT code divides it among the atoms, and another division would give other shares.", "zero_of_the_shifts": "The blank only adds HfO₂ to HfO₂, which should shift nothing, yet its vacuum step lies 0.26 ± 0.05 V from that of the stack with no layer, for an unknown cause. So the zero of these shifts is unsure by about that much, and those from the blank were mostly more negative than the measured ones. This layer's mean shift is negative from the blank and positive from the stack with no layer, so the calculation doesn't show which way it moves a threshold.", "threshold_shift_of_all_cells_V": {"mean": -0.005, "standard_error": 0.066, "cells": 121, "mean_from_the_stack_with_no_layer": 0.246}, "r2SCAN": {"vacuum_step_hafnia_less_silica_eV": -0.893, "slab_gap_eV": 2.602, "highest_filled_state_shares": {"O": 0.96, "Si": 0.0, "Hf": 0.04, "Sn": 0.0}, "lowest_empty_state_shares": {"O": 0.59, "Si": 0.02, "Hf": 0.06, "Sn": 0.33}, "threshold_shift_V": -0.751, "largest_force_left_eV_per_angstrom": 0.212, "dopants": {"Sn": {"effective_coordination_number": 4.92, "oxygen_bond_angstrom": 2.027, "share_of_its_oxygens_on_Si": 0.14, "share_of_its_oxygens_on_Hf": 0.79}}, "Si_O_Si_bridges": 43, "oxygens_on_one_Si": 10, "O_O_bonds": 0}, "structure_from_the_learned_potentials": {"cell_angstrom": [10.5, 10.5, 29.0], "elements": "O Si Si O O Si Si O O Si O O Si O O O O O Si O O O O O O O O O Si O O Si O O O Si Si O O O Si O O O Si O O Si O O Si Si Si O Si O O O O Si O O Si Si Si O Si Si O O O O O O Hf O Hf Hf O O O O Hf Hf O Hf O O O O O O Hf Hf O O Hf Hf O O Hf O O Hf Hf O O O O Hf Hf O O Hf O O Hf O O O O O Hf O O Hf O Hf O Hf O O O O Hf O O O Hf O O O O Hf Sn O O O O Sn O O Sn O O O O O Sn O O O Sn Sn O O Sn Sn", "tags": "011101000001011010001111010101010000000011110111101000111001010111011001112211222121221112221211221122122221111211211122121212111222221211221121111111111111111111111111", "positions_angstrom": [[0.079, 10.281, 7.463], [8.227, 2.978, 11.124], [7.016, 5.643, 10.639], [0.946, 3.702, 9.658], [1.404, 2.57, 7.259], [6.796, 3.377, 8.862], [5.028, 10.358, 6.827], [2.867, 2.865, 5.149], [10.083, 4.404, 7.482], [9.795, 4.608, 5.871], [2.537, 8.238, 8.231], [8.227, 2.94, 9.502], [1.362, 2.436, 5.638], [7.801, 9.096, 11.811], [1.818, 3.133, 12.09], [9.0, 10.304, 5.304], [8.206, 6.786, 10.584], [5.268, 10.115, 8.406], [1.043, 3.939, 8.059], [8.203, 4.44, 5.52], [8.777, 9.216, 9.244], [5.639, 6.236, 11.284], [10.095, 10.266, 12.109], [0.813, 9.149, 9.891], [4.459, 1.349, 6.524], [5.083, 4.759, 17.349], [0.972, 0.906, 5.247], [4.114, 8.232, 10.296], [0.024, 10.211, 5.825], [0.425, 5.243, 11.809], [4.045, 9.175, 6.294], [5.692, 1.589, 11.035], [6.815, 3.069, 7.303], [0.403, 8.743, 5.304], [2.076, 5.134, 7.664], [9.358, 0.05, 8.515], [3.682, 5.298, 7.886], [0.218, 3.483, 5.11], [10.279, 6.094, 5.421], [7.656, 1.917, 5.184], [4.193, 6.633, 10.667], [0.632, 7.63, 12.361], [7.554, 4.404, 11.544], [4.545, 2.049, 12.03], [0.621, 7.326, 6.044], [3.914, 5.578, 9.461], [5.435, 10.495, 10.865], [5.248, 9.303, 9.804], [6.488, 8.31, 9.641], [2.228, 7.192, 5.834], [6.162, 5.424, 18.444], [4.264, 2.882, 5.995], [7.805, 0.562, 6.049], [8.265, 0.832, 7.594], [0.515, 10.486, 10.767], [5.677, 2.474, 9.647], [6.656, 4.978, 9.177], [6.435, 10.212, 6.045], [4.238, 3.925, 7.252], [1.37, 6.519, 11.442], [4.31, 6.599, 7.132], [1.172, 6.667, 9.863], [3.308, 7.849, 6.842], [0.607, 3.715, 11.246], [1.106, 7.934, 8.878], [10.128, 0.883, 9.718], [7.058, 3.302, 5.732], [7.908, 8.405, 10.383], [2.968, 6.425, 11.75], [5.545, 3.432, 5.115], [0.199, 7.421, 7.629], [9.748, 2.921, 11.631], [10.01, 8.974, 18.157], [10.317, 5.287, 18.013], [4.299, 3.757, 22.364], [0.417, 3.76, 23.838], [3.361, 0.255, 18.572], [2.816, 1.731, 12.921], [5.714, 5.512, 21.881], [3.185, 5.506, 22.076], [2.859, 0.255, 23.886], [7.667, 8.607, 17.419], [6.963, 2.006, 23.464], [8.488, 3.568, 18.469], [8.436, 5.507, 22.076], [6.964, 9.005, 23.464], [7.233, 1.776, 11.629], [8.057, 3.423, 16.637], [2.612, 5.893, 19.087], [8.108, 7.255, 23.888], [5.668, 3.76, 23.836], [5.712, 2.01, 21.878], [3.401, 3.978, 18.551], [1.714, 9.004, 23.466], [6.826, 0.435, 16.901], [9.95, 2.038, 18.088], [1.714, 5.506, 23.466], [4.3, 7.257, 22.365], [2.714, 8.751, 14.004], [6.709, 9.372, 14.39], [1.713, 2.006, 23.464], [0.418, 0.259, 23.837], [4.528, 9.408, 17.648], [9.551, 3.757, 22.364], [9.55, 7.258, 22.364], [0.417, 7.261, 23.84], [0.463, 2.01, 21.88], [1.93, 1.022, 17.379], [9.754, 0.196, 20.154], [8.535, 0.188, 17.815], [3.688, 7.461, 17.951], [3.186, 9.006, 22.076], [0.046, 3.427, 15.529], [4.569, 3.839, 15.371], [8.109, 0.255, 23.887], [9.623, 0.341, 16.194], [0.632, 1.543, 16.005], [4.392, 3.651, 20.283], [2.858, 7.253, 23.888], [3.185, 2.008, 22.075], [9.883, 6.634, 15.938], [8.435, 9.007, 22.076], [9.932, 6.598, 13.898], [2.86, 3.756, 23.89], [10.245, 7.169, 20.042], [9.549, 0.257, 22.363], [2.567, 4.043, 16.693], [5.704, 2.13, 19.768], [4.592, 0.465, 20.195], [4.299, 0.257, 22.363], [5.667, 0.261, 23.837], [0.465, 5.511, 21.882], [8.436, 2.008, 22.074], [5.667, 7.26, 23.839], [0.649, 9.133, 19.792], [0.464, 9.01, 21.88], [1.816, 0.403, 19.968], [4.333, 2.112, 18.203], [6.964, 5.506, 23.466], [5.714, 9.01, 21.881], [7.582, 1.758, 19.064], [4.764, 7.61, 16.005], [8.11, 3.756, 23.888], [0.502, 1.899, 19.782], [0.942, 5.141, 16.232], [9.751, 3.793, 20.215], [1.913, 0.307, 11.555], [8.724, 1.521, 13.938], [1.368, 0.726, 14.258], [0.964, 9.455, 13.403], [6.262, 3.412, 14.586], [1.284, 5.97, 14.364], [9.108, 7.216, 17.692], [4.101, 5.373, 14.31], [9.671, 8.722, 14.156], [5.299, 6.687, 18.955], [3.432, 2.419, 14.64], [2.45, 8.713, 18.933], [3.192, 7.012, 14.752], [7.715, 5.797, 18.035], [1.702, 3.513, 19.543], [2.312, 6.801, 16.583], [8.229, 3.294, 14.707], [8.281, 10.132, 13.456], [8.79, 5.044, 13.93], [6.647, 4.097, 19.309], [6.078, 9.202, 16.26], [0.755, 5.365, 19.828]]}, "structure_after_r2SCAN": {"cell_angstrom": [10.5, 10.5, 29.0], "elements": "O Si Si O O Si Si O O Si O O Si O O O O O Si O O O O O O O O O Si O O Si O O O Si Si O O O Si O O O Si O O Si O O Si Si Si O Si O O O O Si O O Si Si Si O Si Si O O O O O O Hf O Hf Hf O O O O Hf Hf O Hf O O O O O O Hf Hf O O Hf Hf O O Hf O O Hf Hf O O O O Hf Hf O O Hf O O Hf O O O O O Hf O O Hf O Hf O Hf O O O O Hf O O O Hf O O O O Hf Sn O O O O Sn O O Sn O O O O O Sn O O O Sn Sn O O Sn Sn", "tags": "011101000001011010001111010101010000000011110111101000111001010111011001112211222121221112221211221122122221111211211122121212111222221211221121111111111111111111111111", "positions_angstrom": [[0.079, 10.281, 7.463], [8.315, 2.962, 11.1], [7.107, 5.616, 10.597], [0.992, 3.673, 9.658], [1.404, 2.57, 7.259], [6.854, 3.343, 8.861], [5.028, 10.358, 6.827], [2.867, 2.865, 5.149], [10.083, 4.404, 7.482], [9.795, 4.608, 5.871], [2.537, 8.238, 8.231], [8.301, 2.924, 9.479], [1.362, 2.436, 5.638], [7.949, 9.093, 11.656], [1.906, 3.118, 12.124], [9.0, 10.304, 5.304], [8.287, 6.746, 10.472], [5.268, 10.115, 8.406], [1.043, 3.939, 8.059], [8.203, 4.44, 5.52], [8.792, 9.145, 9.092], [5.744, 6.218, 11.263], [10.33, 10.081, 12.232], [0.796, 9.058, 9.926], [4.459, 1.349, 6.524], [5.533, 4.446, 17.304], [0.972, 0.906, 5.247], [4.181, 8.199, 10.294], [0.024, 10.211, 5.825], [0.517, 5.194, 11.811], [4.045, 9.175, 6.294], [5.802, 1.541, 11.034], [6.815, 3.069, 7.303], [0.403, 8.743, 5.304], [2.076, 5.134, 7.664], [9.358, 0.05, 8.515], [3.682, 5.298, 7.886], [0.218, 3.483, 5.11], [10.279, 6.094, 5.421], [7.656, 1.917, 5.184], [4.298, 6.598, 10.644], [0.821, 7.511, 12.414], [7.668, 4.403, 11.519], [4.648, 1.987, 12.025], [0.621, 7.326, 6.044], [3.976, 5.547, 9.45], [5.571, 10.442, 10.857], [5.309, 9.276, 9.784], [6.524, 8.258, 9.564], [2.228, 7.192, 5.834], [6.663, 5.06, 18.386], [4.264, 2.882, 5.995], [7.805, 0.562, 6.049], [8.265, 0.832, 7.594], [0.588, 10.409, 10.802], [5.759, 2.419, 9.644], [6.705, 4.94, 9.162], [6.435, 10.212, 6.045], [4.238, 3.925, 7.252], [1.508, 6.447, 11.426], [4.31, 6.599, 7.132], [1.268, 6.609, 9.858], [3.308, 7.849, 6.842], [0.693, 3.651, 11.254], [1.121, 7.888, 8.884], [10.079, 0.773, 9.811], [7.058, 3.302, 5.732], [7.972, 8.351, 10.256], [3.101, 6.336, 11.742], [5.545, 3.432, 5.115], [0.199, 7.421, 7.629], [9.827, 2.872, 11.629], [10.46, 8.582, 18.153], [10.831, 4.979, 17.989], [4.995, 3.364, 22.328], [1.113, 3.366, 23.803], [3.942, -0.131, 18.664], [2.895, 1.629, 12.834], [6.41, 5.118, 21.845], [3.88, 5.113, 22.04], [3.555, -0.138, 23.851], [8.15, 8.261, 17.25], [7.658, 1.613, 23.429], [9.062, 3.225, 18.428], [9.132, 5.114, 22.04], [7.659, 8.612, 23.429], [7.328, 1.775, 11.628], [8.548, 3.088, 16.605], [3.16, 5.524, 19.035], [8.804, 6.862, 23.852], [6.364, 3.366, 23.8], [6.408, 1.616, 21.843], [3.951, 3.553, 18.568], [2.41, 8.611, 23.43], [7.42, 0.099, 16.732], [10.504, 1.734, 18.002], [2.409, 5.112, 23.431], [4.996, 6.864, 22.33], [2.853, 8.493, 14.1], [6.875, 9.11, 14.282], [2.409, 1.613, 23.428], [1.113, -0.134, 23.802], [5.084, 9.042, 17.66], [10.246, 3.364, 22.328], [10.245, 6.865, 22.329], [1.113, 6.868, 23.805], [1.158, 1.617, 21.845], [2.391, 0.882, 17.714], [10.404, -0.16, 20.084], [9.102, -0.162, 17.682], [4.19, 7.064, 17.884], [3.882, 8.612, 22.04], [0.576, 3.141, 15.528], [4.796, 3.569, 15.33], [8.805, -0.138, 23.851], [10.315, 0.02, 16.138], [1.236, 1.368, 16.111], [5.01, 3.271, 20.242], [3.554, 6.86, 23.853], [3.881, 1.615, 22.039], [10.305, 6.299, 15.892], [9.131, 8.614, 22.04], [10.238, 6.235, 13.877], [3.555, 3.363, 23.854], [10.856, 6.8, 20.081], [10.245, -0.136, 22.327], [3.019, 3.691, 16.734], [6.327, 1.75, 19.733], [5.256, 0.054, 20.159], [4.994, -0.136, 22.328], [6.363, -0.132, 23.801], [1.16, 5.118, 21.846], [9.131, 1.615, 22.039], [6.362, 6.867, 23.804], [1.205, 8.734, 19.769], [1.16, 8.617, 21.844], [2.458, -0.054, 20.075], [4.913, 1.712, 18.192], [7.66, 5.112, 23.43], [6.41, 8.617, 21.846], [8.179, 1.37, 18.989], [5.109, 7.332, 15.915], [8.805, 3.362, 23.853], [1.178, 1.459, 19.66], [1.408, 4.839, 16.198], [10.338, 3.435, 20.15], [2.018, 0.42, 11.351], [8.918, 1.209, 13.924], [1.712, 0.479, 14.239], [1.068, 9.208, 13.621], [6.498, 3.042, 14.61], [1.637, 5.668, 14.3], [9.554, 6.877, 17.624], [4.428, 5.117, 14.248], [9.775, 8.384, 14.184], [5.832, 6.343, 18.907], [3.565, 2.202, 14.624], [2.952, 8.358, 18.799], [3.498, 6.752, 14.684], [8.219, 5.447, 17.995], [2.291, 3.166, 19.612], [2.734, 6.439, 16.543], [8.445, 2.954, 14.69], [8.47, 9.86, 13.405], [9.078, 4.692, 13.947], [7.176, 3.705, 19.19], [6.512, 8.893, 16.21], [1.314, 4.995, 19.791]]}, "run_times": ["melt and quench of 2 cells with the learned potential PET-MAD, 64 runs (168 atoms): 2,210 to 6,397 s each on 4 vCPUs (AMD EPYC, Intel Xeon).", "r²SCAN relaxation, 126 runs (168 atoms): 108 to 1,826 s each on 16 vCPUs (AMD EPYC, Intel Xeon).", "HSE06 single point, 4 runs (168 atoms): 455 to 894 s each on 16 vCPUs (AMD EPYC, Intel Xeon)."]}